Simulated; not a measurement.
{"formula": "ScZrCoNi", "space_group": "F-43m", "property": "altermagnetism and spin splitting", "method": {"name": "r²SCAN", "program": "dft", "known_error": "Its classing of a given order agreed with a second analysis for all 137 antiferromagnets in our tests, so it is as sure as the calculated order and structure."}, "notes": ["The remaining notes are on the crystal's structure and ground state.", "r²SCAN puts the magnetic metals Cr, Fe and Co too low in energy beside many of their compounds, so one that has been made can seem unstable, most of all where that element is among its competing phases.", "r²SCAN can give a metal moments that are too large, or that the real one lacks, and can choose the wrong order."], "caution": "The crystal's structure or ground state is in some doubt; see the notes after the results.", "structure": {"cell": {"a": 6.364}, "sites": [["Sc", "4a", 0, 0, 0], ["Zr", "4b", 0.5, 0.5, 0.5], ["Co", "4c", 0.25, 0.25, 0.25], ["Ni", "4d", 0.75, 0.75, 0.75]], "relaxed_in": "r²SCAN", "starting_structure": "a calculated one from the Alexandria database"}, "values": {"is_altermagnet": false, "largest_spin_moment_within_a_sphere_μB": 1.45}, "ground_state": {"method": "r²SCAN", "program": "dft", "energy_above_hull_meV_per_atom": 59, "magnetic_order": "antiferromagnetic", "kind_of_order_is_decided_in_this_method": false}, "notes_on_the_results": {"notes": ["In the calculated order, spins are opposed in 1/6 of the Co–Ni pairs at 3.18 Å and in 1/3 of the Co–Co pairs at 4.50 Å. The real crystal's pattern can be another.", "It isn't an altermagnet, since a translation takes one spin's atoms to the other's, which makes the two spins' bands the same at every k-point. None of the orders that were searched is one.", "The remaining notes are on the crystal's structure and ground state.", "The magnetic order is undecided, since the lowest states are too close to rank with confidence.", "In its magnetic order, a distortion strains the crystal by up to 1.5%, which is averaged out in the structure that is given."]}}